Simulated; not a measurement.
{"formula": "CaSc2O4", "space_group": "Cmcm", "property": "doping limits", "method": {"name": "r²SCAN supercells of the charged native defects, at one k-point, corrected for their size, and set against HSE06's band edges", "program": "VASP 6.6.1, with our DFT code for the band edges and the permittivity, and pydefect 0.10.1 for the correction", "known_error": "Where two crystals' limits differed by 0.75 eV or more, the one with the lower value had reached the higher measured carrier density in 26 of 26 p-type pairs, mostly against three oxides, and 36 of 47 n-type ones, and in wide gaps the limits can be too hopeful by 0.7 eV or more."}, "notes": ["The limits are from vacancies of Ca, Sc and O; interstitial Ca, Sc and O; the antisites O on Ca, O on Sc, Ca on O, Sc on O, Sc on Ca and Ca on Sc. Net charges are in brackets, with any spin. With its electrons paired, each is taken at its usual charges, or, if it has none, at growing charges of both signs, up to one that is too great for it, and beyond 4 only as far as its ions' full charges lead. Unpaired electrons are tried where one of those states has a level for them. A listed state needn't be the defect's stable one anywhere in the gap, and at a high charge may include carriers that the host traps beside it. The supercell has 98 atoms, and its images lie 10.3 Å apart. There, at one mean-value k-point, away from Γ, VASP relaxed 85 defect structures with PBEsol, and then, with r²SCAN, each defect's best at each charge that it held. A relaxation stops, often at its first step in the second functional, once it is predicted to gain under 4 meV more in the first or 8 meV in the second, and that gain is counted. One that runs out of steps may have up to 50 meV left. The size correction (after Kumagai and Oba) uses a static permittivity of 18 to 23 by axis.", "A limit is the Fermi level at which the first of these native defects costs nothing, and says nothing of whether a dopant dissolves or is shallow.", "The remaining notes are on the crystal's structure and ground state.", "The gap in r²SCAN is typically 20 to 30% too narrow, by our tests."], "caution": "Some of these results are doubtful; see the notes after them.", "structure": {"cell": {"a": 3.111, "b": 10.277, "c": 10.363}, "sites": [["Ca", "4c", 0, 0.1121, 0.25], ["Sc", "8f", 0, 0.3663, 0.0724], ["O", "4a", 0, 0, 0], ["O", "4c", 0, 0.4505, 0.25], ["O", "8f", 0, 0.2657, 0.61]], "relaxed_in": "r²SCAN", "starting_structure": "a calculated one from the Alexandria database"}, "values": {"host_band_gap_eV": 4.49, "p_type_limit_above_valence_band_eV": 1.19, "n_type_limit_below_conduction_band_eV": -0.84, "growth_for_these_limits": "the best for each doping"}, "ground_state": {"method": "r²SCAN", "program": "our DFT code", "energy_above_hull_meV_per_atom": 16, "magnetic_order": "none"}, "notes_on_the_results": {"notes": ["Aligned by the mean electrostatic potential, HSE06's valence-band top lies 0.70 eV below r²SCAN's, and its conduction-band bottom 0.46 eV above r²SCAN's, whose gap is 3.32 eV with the supercell's settings. The chemical potentials are bounded by the crystal's competing phases, calculated in our DFT code with r²SCAN at 0 K, and by O₂ at 1000 K and 1 bar, with free energies from CODATA and the NIST-JANAF tables. Any lower form of its own formula is ignored.", "p-type limit: 1.19 eV, counted from the valence-band top into the gap. With the Fermi level there, Sc on Ca (+) costs nothing. This is in the growth that favours p-type doping most, with chemical potentials, counted from the elements at 0 K, of −5.34 eV for Ca, −8.00 eV for Sc and −1.10 eV for O, in equilibrium with O₂ gas at 1000 K and 1 bar and solid CaO from the Materials Project.", "In that growth, with the Fermi level at the valence-band top, the formation energies, in the order in which the donors would pin it, are −1.19 eV for Sc on Ca (+), −1.09 eV for the O vacancy (2+), 0.23 eV for interstitial Sc (3+), 1.34 eV for Sc on O (5+), 1.46 eV for Ca on O (4+), 3.38 eV for Sc on O (4+, spin 1/2), 1.95 eV for interstitial Ca (2+), 4.24 eV for Ca on O (3+, spin 1/2), 1.89 eV for the O vacancy (+, spin 1/2), 5.95 eV for Sc on O (3+), 3.56 eV for O on Ca (+, spin 1/2), 8.26 eV for Ca on O (2+), 10.64 eV for Sc on O (2+, spin 1/2), 6.94 eV for O on Sc (+) and 14.65 eV for Sc on O (+). Sc on Ca (+) has 6 O at 2.07 to 2.34 Å, where Ca had 6 O at 2.28 to 2.47 Å.", "n-type limit: −0.84 eV, counted from the conduction-band bottom into the gap, and so inside the band. Only with the Fermi level there would Ca on Sc (−) cost nothing. This is in the growth that favours n-type doping most, with chemical potentials, counted from the elements at 0 K, of −0.01 eV for Ca, 0.00 eV for Sc and −6.43 eV for O, in equilibrium with elemental Sc and solid Sc₂O₃ from the Materials Project.", "In that growth, with the Fermi level at the conduction-band bottom, the formation energies, in the order in which the acceptors would pin it, are 0.84 eV for Ca on Sc (−), 2.27 eV for the Ca vacancy (2−), 3.55 eV for the Sc vacancy (3−), 8.49 eV for O on Sc (5−), 7.52 eV for O on Ca (4−), 4.79 eV for interstitial O (2−), 10.36 eV for O on Sc (4−, spin 1/2), 8.65 eV for O on Ca (3−, spin 1/2), 6.47 eV for the Sc vacancy (2−, spin 1/2), 10.82 eV for O on Sc (3−), 9.70 eV for O on Ca (2−), 5.66 eV for the Ca vacancy (−, spin 1/2), 12.90 eV for O on Sc (2−, spin 1/2), 7.01 eV for interstitial O (−, spin 1/2), 12.36 eV for O on Ca (−, spin 1/2) and 16.07 eV for O on Sc (−). Ca on Sc (−) has 6 O at 2.19 to 2.32 Å, where Sc had 6 O at 2.03 to 2.21 Å.", "HSE06 often falls short in a gap this wide. DD-RSH-CAM, a hybrid whose exact exchange follows the crystal's screening in r²SCAN, puts the band edges 5.9 eV apart, by our DFT code and without spin–orbit coupling. In oxides that is often 0.5 eV or more too wide. With its edges in place of HSE06's, the same defects would give a p-type limit of 2.00 eV and an n-type limit of −0.22 eV. In our tests on four oxides and nitrides, published n-type limits lay within about 0.2 eV of DD-RSH-CAM's, and three p-type ones between the two hybrids'.", "O on Ca (2+), O on Sc (3+) and O on Sc (2+) are left out, since each doesn't hold that charge here, and takes electrons from the valence band or from distant atoms. Ca on O (+), Ca on O (2−), Ca on O (−) and Sc on O (−) are left out, since each doesn't hold that charge here, and gives electrons to the conduction band or to distant atoms. Whether a defect holds a charge was tested only in PBEsol or r²SCAN, so a state that is left out might be held with the Fermi level between r²SCAN's band edge and HSE06's. The n-type limit lies beyond r²SCAN's own band edge, so such a state could pin the Fermi level sooner. A hole or an electron in a wide orbital that is made of a band's own states is taken to move with that band's edge from r²SCAN to HSE06. The formation energies above include that change, which is 1.41 eV for O on Sc (+). Far inside a band, a charge state that wasn't calculated can form first. So may one that the defect doesn't hold at the band's edge. Such a limit can therefore be too hopeful, by up to about 1 eV.", "The remaining notes are on the crystal's structure and ground state.", "The crystal lies 16 meV per atom above another structure of this formula, a measured one (COD 1528585) in space group Pnma."]}, "run_times": {"this_property": ["Our DFT code, r²SCAN single point (14 atoms, 80 k-points): 13 s on 4 vCPUs (AMD EPYC).", "Our DFT code, HSE06 single point (14 atoms, 48 k-points): 42 s on 16 vCPUs (AMD EPYC).", "Our DFT code, r²SCAN single point with band energies (14 atoms, 108 k-points, bands at 4 k-points): 12 s on 4 vCPUs (AMD EPYC).", "Our DFT code, r²SCAN DFPT Γ-point phonons, permittivity and Born charges with their ground state (14 atoms, 80 k-points, further k-points of its own for the field's response): 26 s on 16 vCPUs (AMD EPYC).", "pydefect, finite-size charge corrections, 116 runs: 2 to 5 s each on 4 vCPUs, summing to 4.7 min.", "Our DFT code, r²SCAN DFPT permittivity and Born charges with their ground state (14 atoms, 80 k-points, further k-points of its own for the field's response): 12 s on 16 vCPUs (AMD EPYC).", "Our DFT code, RPA@r²SCAN dielectric matrix at one q-point with its ground state (14 atoms, 5 k-points, 691 empty bands, 150 eV screening cutoff): 11 s on 16 vCPUs (AMD EPYC).", "Our DFT code, DD-RSH-CAM single point (14 atoms, 48 k-points): 46 s on 16 vCPUs (AMD EPYC).", "Its runs, timed or not, include those on the perfect crystal, and any on an element, but not those behind its hull of competing phases."]}}